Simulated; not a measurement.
{"formula": "Ta4Nb3Fe", "space_group": "P4/mmm", "property": "magnetic moments under pressure", "method": {"name": "r²SCAN, from cells of slightly less and more volume with the shape and atoms relaxed, at 0 K", "program": "dft", "known_error": "In our tests of r²SCAN on three strongly magnetic metals, the net moment's fall with pressure was within 12% of the measured one in two of them, but three times too small in YFe₂, and in 29 crystals whose d ln m/d ln V was 1 or more, another meta-GGA found no magnetic order in half, and typically differed by a factor of two in the rest."}, "notes": ["The values leave out spin–orbit coupling.", "The remaining notes are on the crystal's structure and ground state.", "r²SCAN puts the magnetic metals Cr, Fe and Co too low in energy beside many of their compounds, so one that has been made can seem unstable, most of all where that element is among its competing phases.", "r²SCAN can give a metal moments that are too large, or that the real one lacks, and can choose the wrong order."], "caution": "The crystal's structure or ground state is in some doubt; see the notes after the results.", "values": {"log_moment_slope_with_log_volume": 2.67, "hydrostatic_bulk_modulus_GPa": 187}, "structure": {"cell": {"a": 3.242, "c": 13.051}, "sites": [["Ta", "2g", 0, 0, 0.1307], ["Ta", "2g", 0, 0, 0.3864], ["Nb", "1c", 0.5, 0.5, 0], ["Nb", "2h", 0.5, 0.5, 0.2568], ["Fe", "1d", 0.5, 0.5, 0.5]], "relaxed_in": "r²SCAN", "starting_structure": "a calculated one from the Alexandria database"}, "ground_state": {"method": "r²SCAN", "program": "dft", "energy_above_hull_meV_per_atom": 41, "magnetic_order": "ferromagnetic", "kind_of_order_is_decided_in_this_method": false}, "notes_on_the_results": {"notes": ["With 2% less and more volume (steps of 0.02 in ln V), and the shape and atoms relaxed, in the same magnetic order, the pressure changes by +3.90 and −3.60 GPa, which is a bulk modulus of 187 GPa. Each 1% of volume changes a by 0.34% and c by 0.32%.", "The integral of the spin density's size, which is 0.39 μB per atom, changes by −5.26% when squeezed and by +5.43% when stretched, so d ln m/d ln V is 2.67. The net moment changes by −0.038 and +0.048 μB per formula unit.", "The remaining notes are on the crystal's structure and ground state.", "The magnetic order is undecided, since the lowest states are too close to rank with confidence."]}, "run_times": {"this_property": ["r²SCAN relaxation in a fixed cell, 7 runs (8 atoms, 676 k-points, spin-polarised): from 11 s (1 step) to 26 s (3 steps) on 16 vCPUs (AMD EPYC), summing to 2.3 min."]}}